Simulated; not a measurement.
{"formula": "TaV2Sn", "space_group": "P4/mmm", "property": "orbital make-up of the electronic states", "method": {"name": "r²SCAN, with Löwdin's projections of the states", "program": "our DFT code", "known_error": "In our tests on 61 crystals, our DFT code and VASP agreed within 0.05 eV on a centre and 1 point on a share nine times in ten, but another choice of orbitals often changes a share by 10 to 60% of itself, and typically moves a centre by 0.1 eV, or by 0.3 for an early metal's d and 0.7 for a metal's p."}, "notes": ["Our DFT code projects the states on free atoms' orbitals, made orthogonal by Löwdin's method, and our own script averages over energy, so counts and shares are approximate.", "A shell's centre is the mean energy of the middle 80% of its filled states, over all its element's atoms, and its marks are the means around their 10% and 90% points. Its count includes its share of the bonds, so a formally empty shell has one too.", "Energies are from the Fermi level, and states are counted down to −17 eV. A shell may have gaps between its marks, so its centre is a mean and needn't be a level. Weight in a distant band can pull a mark far out, and the centre too.", "Densities of states are of both spins, and are converged to about 5%, except beside narrow peaks and in dips. Those at the Fermi level are averaged over about 0.1 eV, so beside a steep edge they take in its tail.", "The rest of the states lies in shells that aren't named, such as most elements' outer s, or in no orbital, as between the atoms. Most metals' empty p shells aren't projected on, so their neighbours' counts and shares take in part of that weight.", "These states are calculated without spin–orbit coupling, which would split Sn 5p and Ta 5d.", "The remaining notes are on the crystal's structure and ground state.", "r²SCAN can give a metal moments that are too large, or that the real one lacks, and can choose the wrong order.", "r²SCAN's large moments on V made several metals' volumes over 5% too large in our tests."], "values": {"filled_shells": {"Ta 5d": {"electrons_per_atom": 4.1, "centre_eV": -2.3, "lower_mark_eV": -4.2, "upper_mark_eV": -1.0}, "V 3d": {"electrons_per_atom": 3.9, "centre_eV": -1.87, "lower_mark_eV": -3.8, "upper_mark_eV": -0.5}, "Sn 5s": {"electrons_per_atom": 1.4, "centre_eV": -8.41, "lower_mark_eV": -10.3, "upper_mark_eV": -4.3}, "Sn 5p": {"electrons_per_atom": 3.0, "centre_eV": -3.66, "lower_mark_eV": -6.8, "upper_mark_eV": -1.3}}, "states_at_the_fermi_level_per_eV_per_atom": 0.51, "mean_states_per_eV_per_atom_in_ranges_from_the_fermi_level": {"−1.5 to 0 eV": 0.76, "−0.3 to 0 eV": 0.65, "0 to 0.3 eV": 0.72, "0 to 1.5 eV": 0.95}, "shares_at_the_fermi_level_percent": {"V 3d": 74, "Ta 5d": 12, "Sn 5p": 6, "Sn 5s": 2, "the rest": 7}, "states_at_the_fermi_level_per_eV_per_atom_of_its_element": {"Ta 5d": 0.25, "V 3d": 0.75, "Sn 5s": 0.036, "Sn 5p": 0.11}}, "structure": {"cell": {"a": 3.351, "c": 5.998}, "sites": [["Ta", "1a", 0, 0, 0], ["V", "2h", 0.5, 0.5, 0.233], ["Sn", "1b", 0, 0, 0.5]], "relaxed_in": "r²SCAN", "starting_structure": "a calculated one from the Alexandria database"}, "ground_state": {"method": "r²SCAN", "program": "our DFT code", "energy_above_hull_meV_per_atom": 42, "magnetic_order": "antiferromagnetic"}, "notes_on_the_results": {"notes": ["Within 1.5 eV of the Fermi level the density of states, per eV and atom and averaged over about 0.1 eV, is highest (1.88) at +0.85 eV. It stays above half of that from +0.63 to +1.13 eV. Within 1.5 eV of the Fermi level it is lowest (0.32) at −0.55 eV."]}, "run_times": {"this_property": ["Our DFT code, r²SCAN single point with density of states (8 atoms, 384 k-points, 2,156-point k-mesh for the density of states, spin-polarised): 17 s on 16 vCPUs (AMD EPYC)."]}}